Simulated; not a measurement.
{"formula": "Cs2ZnP2Se6", "space_group": "P-1", "property": "electric field gradients and quadrupole couplings", "method": {"name": "r²SCAN+rVV10", "program": "dft", "known_error": "In our tests on 74 crystals, 83 quadrupole couplings of various elements lay typically 10% from the measured ones, and within 25% four times in five, though small ones can be far off."}, "notes": ["The gradients are for atoms at rest. Vzz is the tensor's principal value of largest size. A coupling is the size of eQVzz/h, for the isotope's tabulated quadrupole moment Q (Stone, IAEA, INDC(NDS)-0833, 2021). A site's number counts its element's sites in the structure's order.", "The remaining notes are on the crystal's structure and ground state.", "The gap in r²SCAN+rVV10 is typically 20 to 30% too narrow, by our tests."], "caution": "Some of these results are doubtful; see the notes after them.", "values": {"sites": {"Cs1": {"Vzz_1e21_V_per_m2": 3.02, "asymmetry": 0.49, "isotope": "133Cs", "quadrupole_coupling_size_MHz": 0.251, "highest_NQR_line_MHz": 0.052}, "Cs2": {"Vzz_1e21_V_per_m2": 3.8, "asymmetry": 0.98, "isotope": "133Cs", "quadrupole_coupling_size_MHz": 0.315, "highest_NQR_line_MHz": 0.061}, "Zn": {"Vzz_1e21_V_per_m2": 2.37, "asymmetry": 0.27, "Vzz_axis": "at 62° to its shortest bond (to Se)", "isotope": "67Zn", "quadrupole_coupling_size_MHz": 7.0, "highest_NQR_line_MHz": 2.07}, "P1": {"Vzz_1e21_V_per_m2": -1.55, "asymmetry": 0.93}, "P2": {"Vzz_1e21_V_per_m2": -1.2, "asymmetry": 0.8}, "Se1": {"Vzz_1e21_V_per_m2": 48.7, "asymmetry": 0.19}, "Se2": {"Vzz_1e21_V_per_m2": 41.2, "asymmetry": 0.65}, "Se3": {"Vzz_1e21_V_per_m2": 44.0, "asymmetry": 0.63}, "Se4": {"Vzz_1e21_V_per_m2": 48.5, "asymmetry": 0.17}, "Se5": {"Vzz_1e21_V_per_m2": 45.0, "asymmetry": 0.56}, "Se6": {"Vzz_1e21_V_per_m2": 41.6, "asymmetry": 0.62}}}, "structure": {"cell": {"a": 7.676, "b": 7.634, "c": 12.689, "alpha": 104.26, "beta": 96.4, "gamma": 109.75}, "sites": [["Cs", "2i", 0.0971, 0.2593, 0.3997], ["Cs", "2i", 0.198, 0.4035, 0.1079], ["Zn", "2i", 0.452, 0.0329, 0.7513], ["P", "2i", 0.3474, 0.8918, 0.9712], ["P", "2i", 0.412, 0.8374, 0.4626], ["Se", "2i", 0.1338, 0.7767, 0.3711], ["Se", "2i", 0.2205, 0.0348, 0.8705], ["Se", "2i", 0.2432, 0.9041, 0.1278], ["Se", "2i", 0.3214, 0.6066, 0.8773], ["Se", "2i", 0.4083, 0.7245, 0.6075], ["Se", "2i", 0.4148, 0.2594, 0.6493]], "relaxed_in": "r²SCAN+rVV10", "starting_structure": "a calculated one from the Materials Cloud three-dimensional crystals database, as copied in the data set Massive Atomic Diversity"}, "ground_state": {"method": "r²SCAN+rVV10", "program": "dft", "energy_above_hull_meV_per_atom": 0, "magnetic_order": "none"}, "notes_on_the_results": {"notes": ["Where the asymmetry is near 1, Vzz's sign and axis say little."]}, "run_times": {"this_property": ["r²SCAN+rVV10 single point with electric field gradients (22 atoms, 75 k-points): 35 s on 16 vCPUs (AMD EPYC)."]}}